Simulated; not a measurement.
{"step": "H2O* + F* → HF* + OH*", "face": "Mo(321)", "about": "Part of a network of reactions for the thermal atomic layer deposition of Mo on itself. The slab was cut from the crystal at rev-vdW-DF2's lattice (a = 3.149 Å), and is 8.2 Å thick, with its lowest 45% of atoms held. It has narrow (110) terraces, between close-packed steps. In rev-vdW-DF2's tests of this slab with Cl, CO and an adatom, a finer k-mesh than the energies' moved an energy of adsorption by up to 0.02 eV (0.9%), a wider cell (where the site was the same) by 0.010 eV (0.5%), and more held layers by 0.007 eV (0.4%), where the percentages are of those energies' mean size.", "method": "Plane-wave PAW DFT in our DFT code. rev-vdW-DF2 made the structures and vibrations, from starts that learned potentials proposed, and r²SCAN+rVV10, optB88-vdW and RPBE are single points on those structures. optB88-vdW is close kin to rev-vdW-DF2, so their agreement shows little, and RPBE has no dispersion, so it binds large fragments too weakly. A star marks what is adsorbed. Each fragment is alone in its cell on a clean face, where a film that grows is crowded and rough. Energies are electronic, with no zero-point energy unless they say so. The slab is Mo66, with its lowest 30 atoms held, in a cell of 1.11 nm² by 25 Å, with a dipole correction. Its k-mesh is 2×2 shifted for structures and 3×3 for energies, which are extrapolated from a Gaussian smearing of 0.2 eV. Each energy had a search for lower electronic states. rev-vdW-DF2's also tested for a magnet, and the other methods have spin only where it found one. Wavenumbers are with the slab held still, so by the reduced mass the stretch of a bond to one of its atoms is too low, by up to about half where that atom is much the lighter. Reactants and products are each at their lowest found, and apart, from runs that aren't among those timed here. Atoms count as bonded within 1.22 times the sum of their covalent radii plus 0.1 Å, and hollows of different stacking aren't told apart.", "search": "The learned potential PET-MAD began 18 scans and 40 guesses with the bonds half made, and refined the lowest, which it also tried at 24 other places. Another learned potential climbed from 32 copies of the lowest tops. DFT tried 4 of the lowest paths, and a lower one may exist. Moves between sites and conformers are taken to be faster than the step. One calculator jumped between all these structures, which is the likely cause of any warning on its trajectory's energy.", "known_errors": ["Against 15 barriers of small molecules on Ru, Rh, Ir and NiAl, derived from measurements (three are those of functionals that match molecular beams, one of them RPBE), the mean absolute error was 0.41 eV (46% of the mean size) in rev-vdW-DF2, 0.50 (55%) in r²SCAN+rVV10, 0.35 (39%) in optB88-vdW and 0.16 (18%) in RPBE. On average rev-vdW-DF2 put the 7 from the gas 0.56 eV (77%) too low, the 5 splittings on the surface 0.29 eV (31%) too low and the 3 recombinations 0.28 eV (22%) too high. In rev-vdW-DF2, 29 differences between them of over 0.2 eV (0.87 on average) were 58% off, and 86% had the right sign. So rev-vdW-DF2 missed our pass mark (0.2 eV and 25%, with differences under 50% off and 85% right in sign). RPBE met it. Trends between faces are barely tested. No measured case had a halogen, a precursor or a large ligand, or was on Mo or a silicide.", "A random 162 steps were searched again on PET-MAD alone, about three times as hard and from another seed. In rev-vdW-DF2 its top was over 0.1 eV lower (about 14% of a typical barrier) in 24, and that much higher in 11. Only 10 of the lower ones were converged saddles that lead to the products, and those were at most 0.5 eV lower.", "As a test of the program alone, VASP made r²SCAN+rVV10 single points on the same structures for 1099 steps of smaller fragments without spin. Its barriers differed from our DFT code's by a mean 0.004 eV (0.6% of their mean size), and by at most 0.03."], "outcome": "The top is a saddle that was converged on DFT's forces, with a negative curvature along its mode. DFT relaxations from its two sides gave the structures before and after it. Those could stop at 0.05 eV/Å, so either may be a shelf and no true minimum.", "top_above_the_reactants_eV": {"rev-vdW-DF2": 0.62, "r²SCAN+rVV10": 0.65, "optB88-vdW": 0.63, "RPBE": 0.64, "range": "0.03 eV, 5% of their mean size (0.03 eV without RPBE)"}, "reaction_energy_eV": {"rev-vdW-DF2": 0.41, "r²SCAN+rVV10": 0.46, "optB88-vdW": 0.43, "RPBE": 0.42, "range": "0.05 eV, 12% of their mean size (0.05 eV without RPBE)", "signs": "agree"}, "rates": {"about": "By transition-state theory, at kT/h over the highest in free energy of the top and the two sides, with no tunnelling, diffusion or count of equivalent paths. Where two fragments meet, a constant is per site, and is to be multiplied by both coverages. The adsorbate's atoms vibrate harmonically on a rigid slab, with imaginary modes and those under 50 cm⁻¹ raised to that, which understates the entropy of what is loosely bound.", "°C": [200, 300, 400], "forward": {"rev-vdW-DF2_zero_point_change_to_the_top_eV": -0.06, "rev-vdW-DF2_prefactor_over_the_top_at_300_°C_per_s": "1.5e+12", "log10_rate_constant_per_s": {"rev-vdW-DF2": [6.3, 7.3, 8.0], "r²SCAN+rVV10": [5.9, 7.0, 7.7], "optB88-vdW": [6.2, 7.2, 7.9], "RPBE": [6.0, 7.1, 7.8], "range": [0.4, 0.3, 0.3], "range_without_RPBE": [0.4, 0.3, 0.3]}}, "backward": {"rev-vdW-DF2_zero_point_change_to_the_top_eV": 0.01, "rev-vdW-DF2_prefactor_over_the_top_at_300_°C_per_s": "1.6e+12", "log10_rate_constant_per_s": {"rev-vdW-DF2": [10.0, 10.3, 10.6], "r²SCAN+rVV10": [10.1, 10.4, 10.6], "optB88-vdW": [10.1, 10.4, 10.7], "RPBE": [9.8, 10.2, 10.5], "range": [0.3, 0.2, 0.2], "range_without_RPBE": [0.1, 0.1, 0.1]}}}, "in_rev-vdW-DF2": {"apart": {"H2O*": "O to 1 Mo", "F*": "F to 2 Mo", "HF*": "F to 1 Mo", "OH*": "O to 2 Mo"}, "along_the_path": {"before": {"eV_against_the_top_on_the_structures_mesh": -0.49, "parting_O1–H3_Å": 1.01, "forming_H3–F4_Å": 1.57, "bonded": "O to 1 Mo; F to 1 Mo"}, "top": {"eV_against_the_top_on_the_structures_mesh": 0.0, "parting_O1–H3_Å": 1.3, "forming_H3–F4_Å": 1.09, "bonded": "O to 2 Mo; F to 1 Mo"}, "after": {"eV_against_the_top_on_the_structures_mesh": 0.0, "parting_O1–H3_Å": 1.45, "forming_H3–F4_Å": 1.01, "bonded": "O to 2 Mo; F to 1 Mo"}}, "at_the_top": {"bonds_to_the_slab_Å": {"O1–Mo(s)": [2.17, 2.39], "F4–Mo(s)": [2.26]}, "own_bonds_Å": {"O1–H2": 0.98, "H3–F4": 1.09}, "bader_charge_e": -0.7, "bader_charges_e": {"O1": -1.2, "H2": 0.56, "H3": 0.67, "F4": -0.74}, "work_function_eV": {"clean": 4.45, "with_it": 4.33}, "d_band_centre_of_the_bonded_atoms_when_clean_eV": -0.15, "largest_move_of_a_slab_atom_Å": 0.13, "wavenumbers_cm-1": "152i 68 109 139 337 472 507 731 999 1260 1680 3629", "structure_Å": "O1 0.00 0.00 1.87; H2 -0.53 -0.69 2.31; H3 -0.37 1.18 2.29; F4 -0.88 2.13 2.15; Mo(s) 0.90 -0.79 0.07; Mo(s) -1.09 1.18 0.10"}}, "run_times": ["a search for a fragment's poses with the learned potential PET-MAD (69 atoms): 110 s on 16 vCPUs (AMD EPYC).", "a search for a step's saddles with the learned potential PET-MAD (70 atoms): 891 s on 16 vCPUs (AMD EPYC).", "rev-vdW-DF2 search for a saddle and its ends in our DFT code, with the learned potential PET-MAD choosing the steps, 2 runs (70 atoms): 523 to 674 s each on 16 vCPUs (AMD EPYC, Intel Xeon).", "rev-vdW-DF2 relaxation of a slab in our DFT code (66 atoms): 29 s on 16 vCPUs (AMD EPYC).", "rev-vdW-DF2 single point on a slab in our DFT code, with a search for lower electronic states, 3 runs (66 to 70 atoms): 16 to 300 s each on 16 vCPUs (AMD EPYC).", "r²SCAN+rVV10 single point on a slab in our DFT code, with a search for lower electronic states, 2 runs (66 to 70 atoms): 117 to 383 s each on 16 vCPUs (AMD EPYC, Intel Xeon).", "optB88-vdW single point on a slab in our DFT code, with a search for lower electronic states, 2 runs (66 to 70 atoms): 36 to 115 s each on 16 vCPUs (AMD EPYC, Intel Xeon).", "RPBE single point on a slab in our DFT code, with a search for lower electronic states, 2 runs (66 to 70 atoms): 34 to 93 s each on 16 vCPUs (AMD EPYC, Intel Xeon).", "searches for saddles and their ends with a learned potential, and not DFT (70 atoms): 37 s on one shared H100.", "rev-vdW-DF2 force constants of an adsorbate by finite differences in our DFT code (70 atoms): 1,276 s on 16 vCPUs (Intel Xeon)."]}